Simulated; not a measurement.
{"formula": "Rb3LuV2O8", "space_group": "P-3m1", "property": "refractive index and optical absorption", "method": {"name": "r²SCAN by independent particles, moved to HSE06's gap, without excitons, local fields, phonons or spin–orbit coupling", "program": "dft", "known_error": "In our tests on 54 crystals with direct gaps over 1.2 eV, it missed the refractive index measured below the gap by 3% on average, while Abbe numbers were about a quarter too high, and absorption near the edge was often only half the measured."}, "notes": ["r²SCAN puts lutetium's filled 4f level too high, so it may form the valence top here or mix into it, where a real crystal's doesn't.", "The onsets share the error of HSE06's gap. In our tests on 35 oxides of early transition metals to which it gave over 4 eV, HSE06's gap was always wider than the measured one, mostly an edge of absorption, by 1.0 eV on average.", "Coordinates of k are in the reciprocal axes of the conventional cell.", "The remaining notes are on the crystal's structure and ground state.", "In a chromate or an alkali metal's vanadate, the gap in r²SCAN can be too wide, as four were by 15 to 23% in our tests."], "structure": {"cell": {"a": 5.946, "c": 7.829}, "sites": [["Rb", "1a", 0, 0, 0], ["Rb", "2d", "1/3", "2/3", 0.2988], ["Lu", "1b", 0, 0, 0.5], ["V", "2d", "1/3", "2/3", 0.7392], ["O", "2d", "1/3", "2/3", 0.9497], ["O", "6i", 0.1744, 0.8256, 0.6648]], "relaxed_in": "r²SCAN", "starting_structure": "a calculated one, made by putting other elements into a structure from the Materials Project or the Crystallography Open Database and relaxing it with the learned potential PET-OMat"}, "values": {"refractive_index_at_long_wavelengths": 1.84, "electronic_permittivity": 3.38, "refractive_index_at_589_nm": 1.88, "refractive_index_at_589_nm_by_polarisation": {"across c": 1.86, "along c": 1.91}, "birefringence_at_long_wavelengths": 0.044, "birefringence_at_589_nm": 0.046, "abbe_number": 30, "onset_of_direct_absorption_at_1_per_μm_eV": 5.12, "onset_above_band_gap_eV": 0.13, "onset_of_direct_absorption_at_10_per_μm_eV": 5.34, "direct_absorption_at_589_nm_per_μm": 0, "efficiency_of_an_ideal_solar_cell_0.5_μm_thick_by_direct_absorption_percent": 0.0}, "ground_state": {"method": "r²SCAN", "program": "dft", "energy_above_hull_meV_per_atom": 0, "magnetic_order": "none"}, "notes_on_the_results": {"notes": ["Every transition is moved up by 1.21 eV, which makes the least direct gap 5.12 eV, as in HSE06. The band gap in HSE06 is 4.99 eV, and without phonons nothing is absorbed between the two.", "The transition across r²SCAN's least direct gap, at a point near k = (0.06, 0, 0.11), is weak: its Kane energy 2|p|²/m is 0.33 eV, as a mean over polarisations (0.19 across c and 0.61 along c). That is summed over the 2 transitions within about 0.03 eV of the lowest. The first transition at that point whose mean Kane energy is 1 eV or more lies 0.27 eV higher.", "Up to 12 eV, the mean ε₂, smoothed by 0.1 eV, has peaks of 4.1 at 5.7 eV, 5.3 at 7.1 eV and 5.3 at 9.5 eV."]}, "run_times": {"this_property": ["HSE06 single point with band energies (14 atoms, 36 k-points, bands at 4 k-points): 17 s on 16 vCPUs (Intel Xeon).", "r²SCAN single point with independent-particle optics (14 atoms, 100 k-points, 127 bands, k·p interpolation between the k-points): 44 s on 4 vCPUs (Intel Xeon).", "r²SCAN single point with independent-particle optics (14 atoms, 100 k-points, 1 k-point for the optics, 42 empty bands): 19 s on 4 vCPUs (Intel Xeon).", "Together these used 8.7 vCPU-minutes."]}}